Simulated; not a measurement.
{"formula": "AgCd2InSe4", "space_group": "I-42m", "property": "band gap", "method": {"name": "HSE06, without phonons or spin–orbit coupling, but for the values that name the coupling", "program": "dft", "known_error": "In our tests on 80 compounds of Cu or Ag, HSE06 missed the measured gap by 0.35 eV on average, and was usually too narrow."}, "structure": {"cell": {"a": 6.115, "c": 11.983}, "sites": [["Ag", "2a", 0, 0, 0], ["Cd", "4d", 0, 0.5, 0.25], ["In", "2b", 0, 0, 0.5], ["Se", "8i", 0.2468, 0.2468, 0.3769]], "relaxed_in": "r²SCAN+rVV10", "starting_structure": "a calculated one from the Alexandria database"}, "values": {"band_gap_eV": 1.19, "gap_type": "direct", "valence_top_at": "Γ", "conduction_bottom_at": "Γ", "least_direct_gap_eV": 1.19, "band_gap_with_spin_orbit_eV": 1.13}, "ground_state": {"method": "r²SCAN+rVV10", "program": "dft", "energy_above_hull_meV_per_atom": 1, "band_gap_eV": 0.64, "magnetic_order": "none"}, "notes_on_the_results": {"notes": ["The gap with spin–orbit coupling is HSE06's, less the 0.06 eV that the coupling takes from the gap in r²SCAN on this structure."]}, "run_times": {"this_property": ["HSE06 single point (8 atoms, 75 k-points): 37 s on 16 vCPUs (AMD EPYC).", "r²SCAN single point, 2 runs (8 atoms): 5 s (75 k-points) and 15 s (200 k-points) on 4 vCPUs (AMD EPYC).", "r²SCAN single point with band energies, 2 runs (8 atoms, 5×5×5 k-mesh): 14 s (bands at 3 k-points) and 34 s (bands at 70 k-points) on 4 vCPUs (AMD EPYC).", "r²SCAN+SOC single point with band energies (8 atoms, 75 k-points, with a search for the band edges): 66 s on 16 vCPUs (AMD EPYC).", "Together these used 32 vCPU-minutes.", "Of these, the runs added for a study of the band edges with spin–orbit coupling used 22 vCPU-minutes."]}}